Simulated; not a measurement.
{"formula": "SiC", "crystal": "3C-SiC", "space_group": "F-43m", "property": "how much a point defect lowers the lattice thermal conductivity", "of": {"defect": "Ge on C's site", "site": "4c (0.25, 0.25, 0.25)", "charge": 2, "unpaired_electrons": 2, "guest's_distance_from_that_site_in_r²SCAN_Å": 0.04, "masses_amu": {"Ge": 72.6, "C": 12.0}, "1e20_per_cm3_as_percent_of_the_atoms": 0.1}, "series": ["Defects on C's site in 3C-SiC, at a charge of +2, as scatterers of heat", "Ge on C's site in 3C-SiC, at each charge, as a scatterer of heat", "Ge on C's site in different crystals, at a charge of +2, as a scatterer of heat"], "method": {"programs": "VASP 6.6.1 for the forces, phono3py 4.13 for three-phonon scattering and the Boltzmann equation, FourPhonon 1.3 for four-phonon scattering, and our own scripts for the sum over the three lowest branches, isotope scattering (by Tamura's formula), relaxations, force constants and T-matrix", "steps": ["The defect's spin and starting structure were taken from a separate search of ours in VASP, among several structures.", "It was relaxed in r²SCAN in supercells of 64 and 216 sites, and from r²SCAN's structure in HSE06 and in PBEsol in 64, each at that method's own lattice constants, in a uniform background charge, with its spin held. Since one k-point can distort a defect in the small supercell, r²SCAN relaxed it there with 4 symmetric ones, and the force that one alone then leaves was taken out of the other two methods' relaxations. Its distances and stretching constants are given for the large supercell in r²SCAN, and for the small one in the other two. ", "In each of those, force constants were calculated for the guest and its first neighbours, and for any far-moved or spin-bearing atoms and their neighbours, by moves of ±0.02 Å, with symmetry used for equivalent atoms. In r²SCAN's small supercell that was done for the nearest 17 atoms, out to about the second neighbours, and every method takes the outer ones' part from there. HSE06 and PBEsol take the change from the small supercell to the large one from r²SCAN. Further out, to about 8 Å, the change in the force constants comes from the defect's strain and the pure crystal's third-order constants.", "Each phonon's rate of scattering is the T-matrix's, which holds to all orders for one defect in an endless crystal (after Mingo and others, 2010). It's averaged over the defect's orientations, multiplied by the concentration, and added to the phonon's other rates. A rate that is given for a frequency is a weighted mean over the phonons within about 12% of it, each scaled to it as the fourth power (or within about 20% and as the square, for the pure crystal's). So near a sharp resonance it can be far from the rate at that very frequency. Mass and bonds interfere, so their separate parts don't add up to the whole. A resonance here is a frequency at which one scattering channel's phase shift rises through an odd multiple of π/2, where that channel scatters as strongly as it can. It may be sharp or very broad, and is counted only if the shift goes on by at least 0.1π before it falls back. The shifts are found with the crystal's spectrum smoothed over about 0.2% of its highest frequency, so a resonance that needs a sharper feature of that spectrum, such as a flat band's edge, isn't counted. In 200 tests on coarser grids of frequencies and wavevectors, 96% gave the same result within 3%. In the others the lowest resonance moved by up to 60%, or was found on only one grid.", "The pure crystal was relaxed in each method, at 0 K and with no thermal expansion. HSE06's was relaxed in r²SCAN with the hybrid's change in the forces and stress added, as found in a supercell of 64 atoms.", "Its harmonic force constants come from moving each atom by ±0.02 Å, in r²SCAN in a supercell of 216 atoms. HSE06's and PBEsol's are those, plus the method's own difference from r²SCAN in 64 atoms. Each supercell has one k-point, away from Γ, and a cutoff of 420 eV. The dipoles' long-range part has VASP's Born charges in PBEsol, and the electronic permittivity in r²SCAN from our DFT code. It's multiplied by 1.02 in HSE06 and 0.92 in PBEsol, as fitted to their distant force constants.", "Its third- and fourth-order constants were fitted to the forces in small, randomly shaken supercells, in r²SCAN and in PBEsol. HSE06 has no fit of its own. It takes r²SCAN's, with the third order multiplied by 1.02, the ratio of the two methods' cubic forces in one shaken supercell.", "The conductivity is the lattice's alone, with three-phonon, four-phonon and natural isotope scattering, and is a mean over directions unless one is named. Relaxation times were summed over a mesh of 29,791 wavevectors, except in the three lowest branches, which our own script summed over 6,000 distinct ones that crowd towards Γ. There the three- and four-phonon rates are interpolated, with the three-phonon ones near Γ calculated on meshes two and four times as fine. For longer waves than were calculated, both are taken to fall as the square of the frequency. What the full solution of the Boltzmann equation adds to the relaxation times' result was taken from a mesh of 9,261 wavevectors, and the tunnelling between branches was added."], "known_error": "This method missed our pass mark against measurements at 300 K. For 11 impurities that give few free carriers, r²SCAN's added thermal resistivity is typically off by a factor of 1.6, either way, where the mark was 1.5. The worst three are off by 2.5 to 3, and the conductivity itself typically by 22%. Of 21 pairs of their samples that differ clearly, 15 are in the right order. A twelfth impurity gave no result. It's much worse for dopants that give free carriers. For five in Si, 3C-SiC and GaN, the measured added resistivity is typically four times r²SCAN's, and can be far more, probably because the carriers' own scattering is left out. So these values aren't those of a crystal with that many free carriers. The change in the force constants is cut off beyond the nearest atoms, in every method alike. Against r²SCAN's own forces for a frozen sound wave, on ten dopants, that put the bonds' part of the scattering off by about 10% in the middle of the acoustic band, and by a typical factor of 1.5 (2.7 at worst) at the lowest frequencies tested, either way. Against published calculations of 12 defects, r²SCAN's added resistivity is within 40% for nine. For three shallow dopants it's about two to four times smaller than theirs, which we haven't explained."}, "results": {"r²SCAN": {"mean_conductivity_at_300_K_without_free_carriers_W_per_m_K": {"pure": 477, "1e17 per cm³": 473, "1e18 per cm³": 444, "1e19 per cm³": 337, "1e20 per cm³": 169, "1e21 per cm³": 54.2}, "defects_per_cm3_that_lower_it_by": {"a tenth": 1.6e+18, "half": 3.8e+19}, "with_1e20_defects_per_cm3": {"fall_at_300_K_percent": 65, "added_thermal_resistivity_at_300_K_m_K_per_kW": 3.8, "conductivity_at_300_K_with_part_of_the_scattering_W_per_m_K": {"the change of mass alone": 215, "the change of the bonds alone": 228}, "other_conductivities_W_per_m_K": {"at 200 K": {"pure": 921, "with_defects": 237}, "at 400 K": {"pure": 317, "with_defects": 135}, "at 600 K": {"pure": 190, "with_defects": 98.8}, "with boundaries that limit free paths to 20 nm, at 300 K": {"pure": 37.9, "with_defects": 26.9}, "with boundaries that limit free paths to 100 nm, at 300 K": {"pure": 115, "with_defects": 53.4}, "with boundaries that limit free paths to 1000 nm, at 300 K": {"pure": 282, "with_defects": 84.3}}, "below_which_half_of_the_heat_is_carried_by_relaxation_times_at_300_K": {"frequency_THz": {"pure": 5.7}, "free_path_nm": {"pure": 470}}, "mean_scattering_rates_of_phonons_at_300_K_per_ns": {"2 THz": {"by_the_defects": 0.76, "by_their_mass_alone": 0.35, "by_their_bonds_alone": 0.3, "in_the_pure_crystal": 1.9}, "3 THz": {"by_the_defects": 6.6, "by_their_mass_alone": 2.3, "by_their_bonds_alone": 1.7, "in_the_pure_crystal": 9.2}, "4 THz": {"by_the_defects": 94, "by_their_mass_alone": 11, "by_their_bonds_alone": 6.6, "in_the_pure_crystal": 8.1}, "6 THz": {"by_the_defects": 170, "by_their_mass_alone": 190, "by_their_bonds_alone": 65, "in_the_pure_crystal": 25}, "8 THz": {"by_the_defects": 180, "by_their_mass_alone": 120, "by_their_bonds_alone": 240, "in_the_pure_crystal": 28}, "12 THz": {"by_the_defects": 130, "by_their_mass_alone": 59, "by_their_bonds_alone": 110, "in_the_pure_crystal": 100}}}, "lowest_resonance": {"frequency_THz": 4.7}, "the_guest's_neighbours": [{"to": "1 Si", "distance_Å": 2.18, "stretching_constant_eV_per_Å2": 17.6}, {"to": "3 Si", "distance_Å": 2.24, "stretching_constant_eV_per_Å2": 10.4}], "C's_neighbours_in_the_pure_crystal": [{"to": "4 Si", "distance_Å": 1.89, "stretching_constant_eV_per_Å2": 10.0}], "principal_stiffnesses_against_moving_that_atom_alone_eV_per_Å2": {"Ge": [17.1, 17.1, 25.6], "C in the pure crystal": [25.4, 25.4, 25.4]}}, "HSE06": {"no_result": "By the symmetry of its structure in HSE06, some of the guest's principal stiffnesses should be equal, but they came out 50% apart. So the force constants that HSE06 takes from r²SCAN don't fit that structure, and no values are given."}, "PBEsol": {"no_result": "By the symmetry of its structure in PBEsol, some of the guest's principal stiffnesses should be equal, but they came out 38% apart. So the force constants that PBEsol takes from r²SCAN don't fit that structure, and no values are given."}}, "agreement": "Fewer than two methods gave a result, so there's nothing to compare.", "structure": {"host": {"cell_in_Å": {"r²SCAN": {"a": 4.354}, "HSE06": {"a": 4.344}, "PBEsol": {"a": 4.358}}, "sites_in_r²SCAN": [["Si", "4a", 0.0, 0.0, 0.0], ["C", "4c", 0.25, 0.25, 0.25]], "starting_structure": "a measured one from the Crystallography Open Database"}, "the_guest's_place_in_r²SCAN_as_fractions_of_the_cell": [0.255, 0.255, 0.245], "nearby_atoms_in_r²SCAN_in_Å_from_the_guest_with_x_along_a_and_y_in_the_plane_of_a_and_b": [["Ge", 0.0, 0.0, 0.0], ["Si", 1.26, 1.26, -1.26], ["Si", -1.32, -1.32, -1.24], ["Si", 1.24, -1.32, 1.32], ["Si", -1.32, 1.24, 1.32], ["C", -2.24, -0.01, -2.19], ["C", 2.19, -0.01, 2.24], ["C", 2.19, -2.24, 0.01], ["C", -0.01, -2.24, -2.19], ["C", -2.24, 2.19, 0.01], ["C", -0.01, 2.19, 2.24], ["C", 2.22, 2.22, 0.02], ["C", -0.02, 2.22, -2.22], ["C", 2.22, -0.02, -2.22], ["C", -2.26, -2.26, 0.03], ["C", -0.03, -2.26, 2.26], ["C", -2.26, -0.03, 2.26]]}, "notes": {"on all the methods": ["These values are for this defect alone, spread at random, with no clusters or precipitates. The higher concentrations may be far more than the crystal can dissolve.", "A charged defect comes with free carriers or with other defects that balance its charge, and their own scattering is left out, as is any heat that carriers conduct. For a shallow dopant, the free carriers can scatter more than the dopant does.", "The charge's pull on the ions is included only within the supercell. In 16 tests in r²SCAN, carrying it on to 11 Å by Coulomb's law typically raised the added resistivity by about 10% (from −4 to +21%), so it's probably a little low here, unless other charges screen that pull. The rates at the lowest frequencies typically rose by half, and at most nearly threefold, while some others fell. In 56 more tests it moved the lowest resonance by over 10% in about a tenth, and at most by a factor of two.", "Scattering by the defect's spin, or by its hopping between equivalent distortions, is left out.", "Spin–orbit coupling is left out.", "In r²SCAN, the added resistivity at 1e20 per cm³ changes by 6.2% without the finest mesh of wavevectors, by relaxation times, and by 0.9% if the second neighbours' own force constants come from the strain alone.", "The pure crystal's own force constants and scattering rates were calculated once beforehand, in 93 core-hours, which the runs below leave out.", "VASP prints its BRMIX warning once in a charged cell's first, rough run, since that starts from neutral atoms' density. That one is harmless."]}, "run_times": ["r²SCAN relaxation in VASP, 3 runs (64 to 216 atoms): 355 to 1,667 s each on 32 vCPUs (AMD EPYC).", "r²SCAN relaxation in VASP (64 atoms): 66 s on 16 vCPUs (AMD EPYC).", "r²SCAN force constants in VASP (64 atoms): 1,126 s on 16 vCPUs (Intel Xeon).", "the change in the force constants, and the supercell's stability, 4 runs: 1 to 2 s each on 4 vCPUs (AMD EPYC).", "r²SCAN force constants in VASP, 3 runs (216 atoms): 1,373 to 2,833 s each on 32 vCPUs (AMD EPYC, Intel Xeon).", "the T-matrix, and the Boltzmann equation in phono3py, 3 runs: 300 to 425 s each on 16 vCPUs (Intel Xeon).", "the scattering's phase shifts, for any resonances, 3 runs: 94 to 100 s each on 16 vCPUs (AMD EPYC).", "HSE06 relaxation in VASP (64 atoms): 316 s on 16 vCPUs (AMD EPYC).", "HSE06 single point, with the orbitals' phases, in VASP (64 atoms): 130 s on 16 vCPUs (Intel Xeon).", "HSE06 force constants in VASP (64 atoms): 1,297 s on 16 vCPUs (AMD EPYC).", "PBEsol relaxation in VASP (64 atoms): 84 s on 16 vCPUs (AMD EPYC).", "PBEsol force constants in VASP (64 atoms): 449 s on 16 vCPUs (Intel Xeon)."]}